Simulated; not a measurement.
{"formula": "La3PdGe2", "space_group": "Pnma", "property": "magnetic ground state among collinear orders", "method": {"name": "r²SCAN", "program": "dft", "known_error": "On metals with no moment on V to Ni or in an f shell in our tests, it told rightly whether a magnet has a net moment or is an antiferromagnet in 4 of 7, gave moments to 7 of 18 that have no magnetic order, and made weak magnets' moments several times too large. Its competing phases and elements may have used any of our builds. Put on one zero, their energies agreed within 0.13 meV per atom in nine of ten, but about one magnetic run in fifty ended in another state."}, "notes": ["The moments are spins alone, and a site's is that within a sphere whose radius is about 0.4 of its atom's shortest bond.", "A label such as La1 counts that element's sites, in the structure's order.", "The polarisation is averaged over about 0.1 eV.", "r²SCAN can give a metal moments that are too large, or that the real one lacks, and can choose the wrong order."], "caution": "Some of these results are doubtful; see the notes after them.", "structure": {"cell": {"a": 12.162, "b": 4.472, "c": 12.121}, "sites": [["La", "4c", 0.0568, 0.25, 0.1308], ["La", "4c", 0.2184, 0.25, 0.8081], ["La", "4c", 0.3788, 0.25, 0.0566], ["Pd", "4c", 0.125, 0.25, 0.3736], ["Ge", "4c", 0.3093, 0.25, 0.4982], ["Ge", "4c", 0.4829, 0.25, 0.8115]], "relaxed_in": "r²SCAN", "starting_structure": "a calculated one from the Alexandria database"}, "values": {"magnetic_order": "ferromagnetic", "kind_of_order_is_decided_in_this_method": false, "net_moment_μB_per_formula_unit": 0.96, "magnetisation_T": 0.068, "site_moments_μB": {"La1": 0.08, "La2": 0.11, "La3": 0.09}, "spin_polarisation_at_fermi_level_percent": 73, "list_of_orders": [{"order": "parallel spins", "energy_meV_per_magnetic_atom": 0}, {"order": "no moments", "energy_meV_per_magnetic_atom": 27}]}, "ground_state": {"method": "r²SCAN", "program": "dft", "energy_above_hull_meV_per_atom": 7}, "notes_on_the_results": {"notes": ["By their coarse meshes of k-points, the list's energies can be several meV off.", "The magnetic order is undecided, since a rougher run with opposed spins, which are slight within the atomic spheres, ended near or below parallel spins and wasn't followed up. The values are for the lowest of the other states.", "No state is clearly lower than this one, of those found from ten collinear starts. The list's distances and energies, per La, are from rougher runs with fewer k-points, on the structure relaxed from parallel spins. With the two compared states relaxed and with the full k-points, the best other state lies 24 meV per La higher. Most of the moment lies outside the spheres of the atoms that count as magnetic, so these energies aren't couplings between those atoms' spins. One rougher run, whose opposed spins are slight within the atomic spheres, ended 2.0 meV per La above parallel spins, and isn't counted among the other states. So parallel spins may lead by less or not at all."]}}